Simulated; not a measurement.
{"title": "Selective deposition: Ru(EtCp)₂ [bis(ethylcyclopentadienyl)ruthenium] on a layer of the inhibitor butanal on bare cubic TaN(100), distorted", "layer": {"each_molecule_binds_by": "butanal → butanal*", "molecules_in_the_full_cell": 6, "molecules_per_nm2": 3.9, "note": "The layer is taken as given here, whether or not it would form and last at a process's temperature."}, "notation": "A star marks what is bound to the surface, and an inhibitor's group is written as its formula in square brackets.", "series": [{"series": "Selective deposition: Ru(EtCp)₂ [bis(ethylcyclopentadienyl)ruthenium] on a layer of butanal on each surface", "what_changes": "the surface"}, {"series": "Selective deposition: each precursor on a layer of butanal on bare cubic TaN(100), distorted", "what_changes": "the precursor"}, {"series": "Selective deposition: Ru(EtCp)₂ [bis(ethylcyclopentadienyl)ruthenium] on a layer of each inhibitor on bare cubic TaN(100), distorted", "what_changes": "the inhibitor"}], "method": {"slab": "The slab was cut from the bulk crystal, with 3 atomic layers. The lowest is held at the bulk's places. The best arrangements from annealing with the learned potential PET-MAD-S were at most 0.01 eV lower in DFT. Learned potentials proposed the layer's packing. For this record DFT relaxed all but the 32 held atoms of the slab's 174 (Ta₄₈C₂₄H₄₈N₄₈O₆), in a periodic cell of 12.41 by 12.41 Å at 90° (1.54 nm²) that is 30 Å high. Those atoms and that height are the full layer's.", "dft": "Plane-wave PAW DFT, with a cutoff of 540 eV (around which the plane waves fade out), a 3×3 mesh of k-points centred on Γ, Gaussian smearing of 0.2 eV and a dipole correction. Each gas is one molecule in a box, at the same cutoff. Structures were converged on r²SCAN+rVV10's own forces, to 0.05 eV/Å, or at worst 0.1, unless a doubt says otherwise, by our optimiser, in which a learned potential only chooses the next point. Each energy is then a single point with a search for lower electronic states, magnetic ones included. The values in optB88-vdW and rev-vdW-DF2 are such single points on r²SCAN+rVV10's structures, and not those methods' own minima or saddles.", "search": "The structures were proposed by the potential PET-MAD (PET-MAD-S 1.6, learned from r²SCAN without spin), with D3(BJ) added. It would flatten this face, so its forces on the face's atoms were shifted to vanish at the clean slab's structure in DFT. For binding, the whole precursor was dropped on the layer from up to 28 starts, and the lowest were briefly annealed with the layer. A reaction's own start counts as bound too, unless the potential's way in to it has a hump that would hinder it. A lower start behind such a hump is noted, or listed as a reaction if it binds by over 1.8 eV. Each search's energies count from the lowest, in DFT, of a few forms of the layer alone, among them any lower one that it had itself made. These reactions were searched, unless a note says otherwise: the sort that is fastest on the clean face and up to two others, at the roomiest places that the layer leaves, and the likeliest of a few sorts of attack on the inhibitor. For each, the precursor was lowered into the layer from up to 28 starts, held with its bonds half made, and annealed. The lowest structures were climbed to saddles, or scanned along those bonds. Where the top was low, the precursor was also drawn back out by stages, to look for a higher point on its way in. DFT then converged the best path's top and its products, but didn't follow the path between them. A saddle has a negative curvature in DFT along the reacting bonds, and may have soft unstable motions besides. Where none was reached, the top is a structure that springs held, without the springs' energy, which can lie above or below the true saddle. Where the way in has a top too, the values are for the one whose free energy at 500 K is estimated to be higher, and each rate takes whichever is higher by its own method and temperature. A second learned potential also annealed some of the best structures, and its structure is used where DFT found that clearly lower. A lower pose or path, or another reaction altogether, may exist.", "states": "All of these are r²SCAN+rVV10's, unless a key names another method. An atom's number is its place in the cell, and a bonded neighbour is any atom within about 1.3 times the sum of the covalent radii, which at a saddle can be a mere contact. Energies count from the surface before the step, with any arriving gas far away. Atoms' moments are Hirshfeld's. The dipole is the whole cell's, and is positive where its positive end is on top. The room above a site is the mean distance to the inhibitors' nearest heavy atom from points 1.5, 3 and 4.5 Å above it, each counted up to 6 Å. Positions are those of the precursor and the atoms that hold it, with the vacuum along +z.", "rates": "Rates are by transition-state theory, from each named method's energies on r²SCAN+rVV10's structures, with a value for each temperature. The spread is the range of the methods' logarithms. rev-vdW-DF2 and optB88-vdW are close kin, so their agreement shows little. Gases are ideal, with their translation, rigid rotation, symmetry number and spin. Estimated vibrations come from a rule of ours, which turns a gas's rigid motions into soft vibrations and is fitted to calculated ones, so their prefactors are only typical ones. On 919 calculated states, most of them outside that fit, it misses the free energy's thermal part by 12% on average (about 13-fold in a rate at 280 °C), and by far more with bulky ligands, so it's shifted to match a like calculated state where there is one. For a bulky precursor that is bonded or reacting on an insulator's layer, that shift instead comes from fits of ours to how tightly its structure is held, made on about 4,000 calculated states. With each face left out in turn, they miss those states' thermal part by 5% on average (about threefold in a rate at 250 °C). They're less sure in the most crowded states, and at a top that is no saddle. On a conductor's layer the same fits are used, and are less sure, since they were made on insulators. They're corrected there by half of their mean miss on the clean face, for that precursor or else for others. Every site is taken to cover 0.2 nm², to match the calculated one, to ignore its neighbours and to trap each molecule that strikes it while it's empty. Desorption follows from that by detailed balance. “At once” marks a constant over kT/h, about 10¹³ s⁻¹, where this theory fails and no spread is given. A reaction's rate is how fast an unreacted site is converted for good, if that were its only reaction. A product can fall back until its by-product leaves, or until a further step uses it up, which is assumed to take a second. Only the time that a site spends unreacted is counted, so a rate can exceed that step's. An H atom that splits off an arriving molecule on a metal is assumed not to return. The rate includes the wait for a molecule, so it can't exceed the collisions, and methods that all reach that limit may still differ on the barrier. Tunnelling, other conformers and a weakly bound molecule's free gliding are left out, so the spread isn't the whole error. These are single steps on an ideal face, and not rates of growth."}, "known_errors": ["This method's transition states missed our check against measurements: r²SCAN+rVV10 put 18 of 19, mostly of small molecules on silicon and metals, lower against the gas than experiments do, and was off by 0.38 eV on average (76% of their mean size, or 3.7 decades in a rate at 250 °C), and rev-vdW-DF2 by 0.30 eV (59%). A second check judged r²SCAN+rVV10's mean errors by pass marks that we fixed beforehand. Its measurements are mostly of small molecules, and its desorptions mostly of weakly bound ones, near 200 K. The 55 free-energy barriers to desorption from metals were 22% off, mostly too high, which passes, but is no better than guessing one value for all (rev-vdW-DF2 was 30% off, mostly too low, and misses). Without Au and Ag r²SCAN+rVV10's error is 32%, which would miss. The 31 on bare oxides and graphite were 18% off, which passes (rev-vdW-DF2 was 29% off, and misses). The 20 prefactors of desorption were 1.5 decades off, mostly too high, which only just passes, but is no better than guessing one value for all. The 16 free-energy barriers to a first reaction on metals were 26% off, mostly too low, which misses (rev-vdW-DF2 was 26% off, mostly too low, and misses). The 14 free-energy barriers to a layer's decomposition on metals were 51% off, mostly too high, which misses, and is no better than guessing one value for all (rev-vdW-DF2 was 50% off, and misses). The worst was four times too high, in a perfect layer that left its fragments no free site, and 3 more layers gave no value. The 10 chances that a precursor reacts at a collision were 4.2 decades off, too high in 8, which misses, and is no better than guessing one value for all (rev-vdW-DF2 was 4.0 decades off, too high in 8, and misses). About half of those references are our estimates from the dose that saturates a face, whereas the calculation is for its best site. The 12 chances that H₂ or CH₄ reacts at a collision with a metal were 1.6 decades off, too high in 12, which passes (rev-vdW-DF2 was 1.0 decades off, too high in 10, and passes). The 43 full layers' densities were 27% off, which misses. On metals the outcome was right for 42 of 43 molecules that react on heating, and 18 of 27 that leave whole, which misses. Another 5 of its slowest cases hadn't ended. No rate was checked for a precursor of Mo, Ru or Hf, on a native oxide, or for any precursor on a layer.", "The layer is one packing in a small periodic cell, on an ideal slab, and a missing molecule repeats in every cell. A real layer has a range of gaps, and boundaries and dirt, and can spread aside to make room. A co-reactant can also change it, as by hydrolysing a silane's remaining ligands. So these numbers don't say whether a real film grows. No barrier in a layer has been checked against a measurement.", "Forty cases on layers were searched again, from another seed and with twice the effort. In r²SCAN+rVV10, 76 bound states moved by 0.06 eV on average (5% of the binding), and three were lower by 0.2 to 0.9 eV. 126 reactions' tops moved by 0.15 eV (13% of their mean distance from the gas's level): 12 were lower by 0.2 to 1.3 eV, and 14 higher by 0.2 to 1.0. So the fastest rate at 250 °C moved over a hundredfold on 17 of 75 faces. Both searches share their potentials and their rules for sites, and can miss the same path.", "Outside the rates, energies are electronic ones, extrapolated to no smearing, with no zero-point, thermal or entropy terms and no spin–orbit coupling. They hold for this slab and coverage, and the slab's size wasn't varied for this case.", "These are calculated steps on ideal slabs, and no forecast of whether or where a film grows, even where the methods agree. A rule that we built on such steps called 22 of 50 published cases of selective deposition rightly (44%), where always saying “no selectivity” gets 25.", "The TaN(100) slab isn't in its lowest form. The values here count from the slab as it was prepared, unless they say otherwise. We didn't test whether a state has taken a lower form.", "Our TaN(100) has only three planes, which may be too few. "], "doubts": ["Real cubic TaN has vacancies. This perfect, thin slab distorts, which lifts one top N in four and lowers the energy by about 0.17 eV for each top Ta. That pattern is this cell's, not a measured one, and an adsorbate can change it."], "on_the_full_layer": {"doubts": ["Some of these results are doubtful; see the notes after them."], "the_layer_alone": {"room_above_the_roomiest_site_Å": 2.4, "moments_muB": {"cell": 0.41}, "work_function_eV": 3.54, "dipole_e_Å": 0.0}, "binding": {"value": {"quantity": "adsorption energy of the whole precursor, which is negative where it binds", "eV": {"r²SCAN+rVV10": -0.68, "optB88-vdW": -0.88, "rev-vdW-DF2": -0.6}, "agreement": "The slab's 3 methods with dispersion agree on the sign, and span 0.28 eV, or 41% of r²SCAN+rVV10's value."}, "held_by": "no bond or hydrogen bond, going by distances", "shortest_distances_Å": {"its C to an inhibitor's H": 2.51}, "height_of_its_Ru_above_the_undisturbed_layer's_highest_heavy_atom_Å": 1.9, "bader_charge_of_the_bound_molecule_e": 0.01, "notes": ["In optB88-vdW the atoms' moments differ much from r²SCAN+rVV10's in the bound precursor and the layer alone.", "In rev-vdW-DF2 the atoms' moments differ much from r²SCAN+rVV10's in the bound precursor and the layer alone."]}, "reactions": [{"sort": "scission of its Ru–EtCp bond", "equation": "Ru(EtCp)₂ → Ru(EtCp)* + EtCp*"}, {"sort": "scission of one of its C–H bonds on the face's metal atoms", "equation": "Ru(EtCp)₂ → C₁₄H₁₇Ru* + H*, by C–H scission, on the face's metal atoms"}], "not_searched": ["No attack on the inhibitor was searched, since none of the usual sorts suits it and this precursor.", "The clean face's reaction Ru(EtCp)₂ → C₁₄H₁₇Ru* + H*, by C–H scission, with the H going to the face's N wasn't searched here."], "rates": {"celsius": [150, 250, 350], "gas_pressure_Pa": 10, "log10_collisions_with_a_site_per_second": [4.2, 4.1, 4.1], "the_whole_molecule": {"vibrations": "estimated", "entropy_of_adsorption_J_per_mol_K_at_250_C_and_1_bar": -198, "desorption": {"log10_prefactor_per_second_at_250_C": 18.2, "arrhenius_activation_energy_eV_at_250_C": {"r²SCAN+rVV10": 0.57, "optB88-vdW": 0.77}, "log10_rate_constant_per_second": {"r²SCAN+rVV10": [11.4, 12.7, "at once"], "rev-vdW-DF2": [12.4, "at once", "at once"], "optB88-vdW": [9.1, 10.8, 12.0], "spread": [3.3, null, null]}}, "log10_share_of_sites_taken_if_it_did_not_react": {"r²SCAN+rVV10": [-7.2, -8.6, -9.5], "rev-vdW-DF2": [-8.3, -9.4, -10.2], "optB88-vdW": [-4.9, -6.7, -7.9], "spread": [3.4, 2.7, 2.3]}}, "reactions": [{"equation": "Ru(EtCp)₂ → Ru(EtCp)* + EtCp*"}, {"equation": "Ru(EtCp)₂ → C₁₄H₁₇Ru* + H*, by C–H scission, on the face's metal atoms"}]}, "notes_on_the_results": {"doubts": ["The program warned of the electronic state or energy of a lower form of the layer alone (changed order, unconfirmed state)."]}}, "on_the_layer_with_one_molecule_missing": {"doubts": ["Some of these results are doubtful; see the notes after them."], "the_layer_alone": {"room_above_the_roomiest_site_Å": 3.2, "moments_muB": {"cell": 0.28}, "work_function_eV": 3.55, "dipole_e_Å": 0.05}, "binding": {"doubts": ["Some of these results are doubtful; see the notes after them."], "value": {"quantity": "adsorption energy of the whole precursor, which is negative where it binds", "eV": {"r²SCAN+rVV10": -0.94, "optB88-vdW": -1.13, "rev-vdW-DF2": -0.81}, "agreement": "The slab's 3 methods with dispersion agree on the sign, and span 0.32 eV, or 34% of r²SCAN+rVV10's value."}, "held_by": "no bond or hydrogen bond, going by distances", "shortest_distances_Å": {"its Ru to an inhibitor's H": 3.06}, "height_of_its_Ru_above_the_undisturbed_layer's_highest_heavy_atom_Å": 1.6, "bader_charge_of_the_bound_molecule_e": 0.01, "notes": ["optB88-vdW's values are less sure, since the program warned of the bound precursor (density in vacuum).", "In optB88-vdW the atoms' moments differ much from r²SCAN+rVV10's in the bound precursor and the layer alone.", "rev-vdW-DF2's values are less sure, since the program warned of the bound precursor (density in vacuum).", "In rev-vdW-DF2 the atoms' moments differ much from r²SCAN+rVV10's in the bound precursor and the layer alone."], "notes_on_the_results": {"doubts": ["The program warned of the electronic state or energy of the bound precursor (density in vacuum)."]}}, "reactions": [{"sort": "scission of its Ru–EtCp bond", "equation": "Ru(EtCp)₂ → Ru(EtCp)* + EtCp*"}, {"sort": "scission of one of its C–H bonds on the face's metal atoms", "equation": "Ru(EtCp)₂ → C₁₄H₁₇Ru* + H*, by C–H scission, on the face's metal atoms"}], "not_searched": ["No attack on the inhibitor was searched, since none of the usual sorts suits it and this precursor.", "The clean face's reaction Ru(EtCp)₂ → C₁₄H₁₇Ru* + H*, by C–H scission, with the H going to the face's N wasn't searched here."], "rates": {"celsius": [150, 250, 350], "gas_pressure_Pa": 10, "log10_collisions_with_a_site_per_second": [4.2, 4.1, 4.1], "the_whole_molecule": {"vibrations": "estimated", "entropy_of_adsorption_J_per_mol_K_at_250_C_and_1_bar": -198, "desorption": {"log10_prefactor_per_second_at_250_C": 18.2, "arrhenius_activation_energy_eV_at_250_C": {"r²SCAN+rVV10": 0.82, "rev-vdW-DF2": 0.7, "optB88-vdW": 1.02}, "log10_rate_constant_per_second": {"r²SCAN+rVV10": [8.4, 10.3, 11.6], "rev-vdW-DF2": [9.9, 11.5, 12.6], "optB88-vdW": [6.0, 8.4, 10.0], "spread": [3.9, 3.1, 2.6]}}, "log10_share_of_sites_taken_if_it_did_not_react": {"r²SCAN+rVV10": [-4.2, -6.2, -7.5], "rev-vdW-DF2": [-5.7, -7.4, -8.5], "optB88-vdW": [-1.9, -4.3, -5.9], "spread": [3.8, 3.1, 2.6]}}, "reactions": [{"equation": "Ru(EtCp)₂ → Ru(EtCp)* + EtCp*"}, {"equation": "Ru(EtCp)₂ → C₁₄H₁₇Ru* + H*, by C–H scission, on the face's metal atoms"}]}, "notes_on_the_results": {"doubts": ["The single point of the layer alone lies 0.05 eV below the run that made its structure, so the two are probably in different electronic states."]}}, "run_times": ["annealing of the layer with the learned potential PET-MAD and D3(BJ), 2 runs (161 to 174 atoms): 329 to 536 s each on 16 vCPUs (AMD EPYC, Intel Xeon).", "search for the precursor's poses on the layer with the learned potential PET-MAD and D3(BJ), 2 runs (194 to 207 atoms): 969 to 1,085 s each on 16 vCPUs (AMD EPYC).", "search for the precursor's reaction in the layer with the learned potential PET-MAD and D3(BJ), 4 runs (194 to 207 atoms): 1,589 to 5,187 s each on 16 vCPUs (AMD EPYC).", "r²SCAN+rVV10 relaxation of a molecule in the DFT code, with the learned potential PET-MAD choosing the steps, 2 runs (33 atoms): 48 to 336 s each on 16 vCPUs (AMD EPYC).", "r²SCAN+rVV10 single point of a molecule in the DFT code, with a search for lower electronic states (33 atoms): 36 s on 16 vCPUs (AMD EPYC).", "r²SCAN+rVV10 relaxation, with the learned potential PET-MAD choosing the steps, 9 runs (174 to 207 atoms): 775 to 2,726 s each on 32 vCPUs (AMD EPYC, Intel Xeon).", "anneals by molecular dynamics, and relaxations with a learned potential, and not DFT, 6 runs (194 to 207 atoms): 121 to 175 s each on one shared H100.", "r²SCAN+rVV10 single point, with a search for lower electronic states, 13 runs (161 to 207 atoms): 3,258 to 11,516 s each on 32 vCPUs (AMD EPYC, Intel Xeon).", "r²SCAN+rVV10 relaxation, with the learned potential PET-MAD choosing the steps, 5 runs (161 to 174 atoms): 254 to 2,792 s each on 16 vCPUs (AMD EPYC, Intel Xeon).", "r²SCAN+rVV10 held relaxation, with the learned potential PET-MAD choosing the steps, 2 runs (194 to 207 atoms): 1,016 to 1,338 s each on 32 vCPUs (AMD EPYC, Intel Xeon).", "r²SCAN+rVV10 search for a saddle in the DFT code, with the learned potential PET-MAD choosing the steps, 4 runs (194 to 207 atoms): 849 to 4,351 s each on 32 vCPUs (AMD EPYC, Intel Xeon).", "rev-vdW-DF2 single point, with a search for lower electronic states, 12 runs (161 to 207 atoms): 636 to 2,067 s each on 32 vCPUs (AMD EPYC, Intel Xeon).", "optB88-vdW single point, with a search for lower electronic states, 12 runs (161 to 207 atoms): 651 to 2,044 s each on 32 vCPUs (AMD EPYC, Intel Xeon).", "rev-vdW-DF2 single point of a molecule in the DFT code, with a search for lower electronic states (33 atoms): 32 s on 16 vCPUs (AMD EPYC).", "optB88-vdW single point of a molecule in the DFT code, with a search for lower electronic states (33 atoms): 22 s on 16 vCPUs (AMD EPYC)."]}